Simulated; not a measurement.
{"formula": "Y(OH)2Br", "space_group": "P2_1/m", "property": "Bader charges", "method": {"name": "r²SCAN+rVV10, with Bader's analysis of the density", "program": "our DFT code", "known_error": "In our tests on over 100 crystals, our DFT code's and VASP's mean charges of an element differed by 0.01 e in the median, and by about 0.3 e at most, in perchlorates, where our DFT code's match a calculation with all the electrons."}, "notes": ["A Bader charge is not an oxidation state: in a salt it's usually smaller, and in an alloy it also counts how the atoms share the space.", "Our own script averages the atoms' charges, and gives any maximum of the density on a bond between two like atoms of a non-metal or metalloid to those atoms.", "The remaining notes are on the crystal's structure and ground state.", "The gap in r²SCAN+rVV10 is typically 20 to 30% too narrow, by our tests."], "structure": {"cell": {"a": 6.21, "b": 3.68, "c": 6.877, "beta": 107.24}, "sites": [["Y", "2e", 0.2132, 0.25, 0.3936], ["O", "2e", 0.0488, 0.25, 0.6553], ["O", "2e", 0.6052, 0.25, 0.4171], ["H", "2e", 0.1461, 0.25, 0.7946], ["H", "2e", 0.6202, 0.25, 0.2808], ["Br", "2e", 0.7261, 0.25, 0.9304]], "relaxed_in": "r²SCAN+rVV10", "starting_structure": "a calculated one, made by putting other elements into a structure from the Materials Project or the Crystallography Open Database and relaxing it with the learned potential PET-OMat"}, "values": {"mean_charges_e": {"Y": 2.27, "O": -1.35, "H": 0.58, "Br": -0.75}, "mean_basin_volumes_Å3": {"Y": 12.8, "O": 13.5, "H": 2.2, "Br": 30.8}}, "ground_state": {"method": "r²SCAN+rVV10", "program": "our DFT code", "energy_above_hull_meV_per_atom": 0, "magnetic_order": "none"}, "run_times": {"this_property": ["Our DFT code, r²SCAN+rVV10 single point with Bader charges (12 atoms, 240 k-points): 8 s on 16 vCPUs (Intel Xeon)."]}}